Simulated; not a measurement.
{"formula": "NbWO5", "space_group": "C2/c", "property": "quasiparticle band gap", "method": {"name": "G₀W₀ from HSE06, without phonons or spin–orbit coupling", "program": "VASP 6.6.1", "known_error": "We have no test on such magnets, and in our tests on 15 magnetic insulators of 3d metals, G₀W₀ from HSE06 was within 0.45 eV of the measured gap, mostly an optical one, in five of divalent manganese, and 0.8 to 1.8 eV too wide in the others, but in one more, which r²SCAN leaves nearly without a gap, it was 1.1 eV too narrow."}, "notes": ["The d orbitals of W are filled as in the ground state, but neither HSE06 nor G₀W₀ has a U.", "Whether the gap is direct is judged in the zone of the magnetic cell, which is twice as large as the crystal's primitive cell and folds its bands.", "Spin–orbit coupling on W could move the gap by tenths of an eV or more, either way.", "VASP gives the quasiparticle levels, in the ground state's magnetic order, and our own scripts extrapolate them in k-points and basis and interpolate them between k-points.", "The remaining notes are on the crystal's structure and ground state.", "The gap in r²SCAN+U may be too narrow, but a U on Mo or W can also open a gap in a crystal that is really a metal.", "The magnetic orders were compared without spin–orbit coupling, which is strong on W, and can change which is lowest.", "r²SCAN+U can choose the wrong magnetic order, or give one to a crystal that really has none.", "A U can give moments to a compound with one d electron that really has none, as it does the metal SrVO₃, and VO₂, whose ions really pair."], "caution": "Some of these results are doubtful; see the notes after them.", "structure": {"cell": {"a": 8.444, "b": 6.241, "c": 7.198, "beta": 115.28}, "sites": [["Nb", "4e", 0, 0.4767, 0.25], ["W", "4a", 0, 0, 0], ["O", "4e", 0, 0.142, 0.25], ["O", "8f", 0.0183, 0.3141, 0.9511], ["O", "8f", 0.2438, 0.032, 0.633]], "relaxed_in": "r²SCAN+U (U = 3 eV on W)", "starting_structure": "a calculated one from the Alexandria database"}, "values": {"band_gap_eV": 1.37, "gap_type": "indirect, but nearly direct", "least_direct_gap_eV": 1.39, "numerical_error_eV": 0.19, "band_gap_with_spin_orbit_eV": null, "band_gap_in_HSE06_eV": 1.06, "quasiparticle_weight_at_valence_top": 0.78, "quasiparticle_weight_at_conduction_bottom": 0.8}, "ground_state": {"method": "r²SCAN+U", "program": "our DFT code", "energy_above_hull_meV_per_atom": 32, "band_gap_eV": 1.32, "band_gap_with_spin_orbit_eV": 1.25, "magnetic_order": "antiferromagnetic"}, "notes_on_the_results": {"notes": ["Other k-points, in another valley or along a flat band, lie so near an edge in energy that whether the gap is direct is too close to tell.", "In r²SCAN+U the valence-band top lies elsewhere.", "By their charge within the atoms' spheres, at the nearest k-points that were calculated, the states at the top are 62% W d and 16% O p, and those at the bottom 36% W d and 34% Nb d. In these runs HSE06's own gap is 1.06 eV. The electrons' permittivity ε∞, in the RPA on HSE06's orbitals, is 5.3 on the finest mesh. The quasiparticles' weights Z are 0.78 at the top and 0.80 at the bottom.", "Convergence: meshes of 3 and 8 k-points, with the screening and the empty bands cut off at 100 eV, put the two edge states 1.26 eV apart. Extrapolating the mesh changes that by 0.00 eV, and extrapolating the basis by +0.11 eV. These steps are numerical, and only their sum is G₀W₀'s gap. The basis's effect was found by G₀W₀ from r²SCAN+U on a coarse mesh, in the chemical cell with parallel spins, with cutoffs of up to 340 eV, and carried to these states by a fit on their orbitals. The gap's numerical error is about ±0.19 eV, mostly from the basis.", "With spin–orbit coupling and the spins along c, the gap is 1.33 eV. The shifts are those of like states in self-consistent r²SCAN+U, at the edges' k-points and others near them in energy. That run has a U of 4 eV, starts from the collinear filling of the d orbitals, and tries no other. These values with the coupling are unsure, since on W the coupling may be strong enough to reorder a shell or to bring another level to the gap, which such shifts would miss.", "HSE06 can hold up moments and open a false gap in a compound of a 4d or 5d metal that is really a metal, as many ruthenates and molybdates are."]}, "run_times": {"this_property": ["Our DFT code, r²SCAN+U single point with band energies (28 atoms, 120 k-points, bands at 1 k-point, spin-polarised): 48 s on 16 vCPUs (Intel Xeon)."]}}